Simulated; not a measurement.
{"property": "core-level binding energies and their shifts (XPS)", "molecule": "Si(nPr)(OMe)3", "molecule_name": "trimethoxy(propyl)silane", "structure_from": "One conformer of a single free molecule, which r²SCAN+rVV10 in our DFT code relaxed from the learned potential OrbMol's. Some such vapours are largely dimers, and some of these compounds may never have been made.", "definition": "A binding energy is the energy that takes one electron out of that atom's core shell, with the other electrons relaxed and the nuclei held, as in the main line of an X-ray photoelectron spectrum (XPS). It counts from the vacuum level. A shift is this line less the other, so that a positive one is a higher binding energy. Its initial-state part is the change in the depth of the shell's Kohn–Sham level without a hole, and its final-state part is the rest, which is negative where the hole is better screened. Satellites, multiplets and vibrations are left out.", "method": "Plane-wave PAW DFT in VASP 6.6.1, in r²SCAN, HSE06, RPBE and PBEsol, all on that one structure, with a cutoff of 450 eV, real-space projectors, Gaussian smearing of 0.05 eV and a cube 19 Å wide, with the Coulomb kernel cut off. The PAW files are Si_GW, C, H and O. Each energy is the difference of two self-consistent total energies, with and without the hole (ΔSCF). The hole is spherical and has no spin, and the rest of the core is frozen. The runs have no spin. The electron leaves the molecule. With a hole the bands' fillings are held, with few or no empty bands, so VASP's warnings of too few bands and of their order are expected. The energy is minimised until a step gains under 3 meV, or for at most 40 steps (twice, if those still gain over 30), in PBEsol from the ground state's orbitals, and then in each other functional from the last one's. That aims at the state which grows out of the ground state, though where the hole pulls an empty level down, electrons can drift into it. Charges are Bader's, from critic2, and count the hole's own. They're only a rough guide to a shift, since a hole makes its atom's basin swell, and the border between two atoms of one element moves easily.", "scale": "The calculation gives only differences, so each functional is made to match one measured line of each element, which no shift depends on: Si 2p3/2 at 107.1 eV in SiH4 gas (our estimate from the 107.3 eV that Ozaki et al., 2016 give for Si 2p, which we take for the doublet's centre); C 1s at 290.84 eV in CH4 gas (as given by Wang and Chong, 2025); O 1s at 539.9 eV in H2O gas (as given by Ozaki et al., 2016).", "known_errors": "Our lab check was on free molecules. r²SCAN missed 90 measured shifts between two gases or two atoms of one by 0.14 eV on average, or 7% of their mean size (HSE06 by 0.16 eV, RPBE by 0.21 eV and PBEsol by 0.17 eV), and by 0.8 at most, and had the right sign in 86 of the 86 of 0.2 eV or more. That met our own marks. On the molecules by which we chose the PAW files, r²SCAN's shifts differed on average from those of all-electron PySCF, whose whole core relaxes, by 0.18 eV for Si (7%; 6 molecules; 0.11 eV in the final-state part alone), 0.05 eV for C (1%; 10 molecules; 0.03 eV in the final-state part alone) and 0.03 eV for O (2%; 8 molecules; 0.05 eV in the final-state part alone). A line also depends on its structure: bonds 0.02 Å shorter moved one molecule's Hf 4f by 0.22 eV.", "lines": [{"line": "Si 2p3/2", "atom": "Si1", "which_is": "Si bonded to 3 O and C", "atoms_like_it_with_itself": 1, "bond_lengths_ang": {"O": [1.63, 1.63, 1.64], "C": [1.85]}, "binding_energy_eV": {"r²SCAN": 107.13, "HSE06": 107.17, "RPBE": 106.97, "PBEsol": 107.03}, "shifts": [{"from": "free SiH4's Si bonded to 4 H", "eV": {"r²SCAN": 0.03, "HSE06": 0.07, "RPBE": -0.13, "PBEsol": -0.07}, "initial-state_part_in_r²SCAN_eV": 0.33, "final-state_part_in_r²SCAN_eV": -0.3}], "in_r²SCAN": {"bader_charge_without_and_with_the_hole_e": [3.1, 2.93]}}, {"line": "C 1s", "atom": "C2", "which_is": "C bonded to 3 H and C", "atoms_like_it_with_itself": 1, "bond_lengths_ang": {"H": [1.09, 1.09, 1.09], "C": [1.52]}, "binding_energy_eV": {"r²SCAN": 290.42, "HSE06": 290.44, "RPBE": 290.38, "PBEsol": 290.46}, "shifts": [{"from": "free CH4's C bonded to 4 H", "eV": {"r²SCAN": -0.42, "HSE06": -0.4, "RPBE": -0.46, "PBEsol": -0.38}, "initial-state_part_in_r²SCAN_eV": 0.21, "final-state_part_in_r²SCAN_eV": -0.63}], "in_r²SCAN": {"bader_charge_without_and_with_the_hole_e": [0.11, -1.09]}}, {"line": "C 1s", "atom": "C3", "which_is": "C bonded to 2 H and 2 C", "atoms_like_it_with_itself": 1, "bond_lengths_ang": {"H": [1.09, 1.1], "C": [1.52, 1.53]}, "binding_energy_eV": {"r²SCAN": 290.57, "HSE06": 290.6, "RPBE": 290.52, "PBEsol": 290.63}, "shifts": [{"from": "free CH4's C bonded to 4 H", "eV": {"r²SCAN": -0.27, "HSE06": -0.24, "RPBE": -0.32, "PBEsol": -0.21}, "initial-state_part_in_r²SCAN_eV": 0.62, "final-state_part_in_r²SCAN_eV": -0.89}], "in_r²SCAN": {"bader_charge_without_and_with_the_hole_e": [0.07, -1.05]}}, {"line": "C 1s", "atom": "C4", "which_is": "C bonded to 2 H, C and Si", "atoms_like_it_with_itself": 1, "bond_lengths_ang": {"H": [1.1, 1.1], "C": [1.53], "Si": [1.85]}, "binding_energy_eV": {"r²SCAN": 289.78, "HSE06": 289.83, "RPBE": 289.75, "PBEsol": 289.89}, "shifts": [{"from": "free CH4's C bonded to 4 H", "eV": {"r²SCAN": -1.06, "HSE06": -1.01, "RPBE": -1.09, "PBEsol": -0.95}, "initial-state_part_in_r²SCAN_eV": 0.03, "final-state_part_in_r²SCAN_eV": -1.09}], "in_r²SCAN": {"bader_charge_without_and_with_the_hole_e": [-0.72, -1.36]}}, {"line": "C 1s", "atom": "C5", "which_is": "C bonded to 3 H and O", "atoms_like_it_with_itself": 3, "bond_lengths_ang": {"H": [1.09, 1.09, 1.09], "O": [1.42]}, "binding_energy_eV": {"r²SCAN": 292.11, "HSE06": 292.13, "RPBE": 291.99, "PBEsol": 292.05}, "shifts": [{"from": "free CH4's C bonded to 4 H", "eV": {"r²SCAN": 1.27, "HSE06": 1.29, "RPBE": 1.15, "PBEsol": 1.21}, "initial-state_part_in_r²SCAN_eV": 1.72, "final-state_part_in_r²SCAN_eV": -0.45}], "in_r²SCAN": {"bader_charge_without_and_with_the_hole_e": [0.5, -0.57], "range_of_the_like_atoms'_initial-state_shifts_from_this_one_eV": [-0.02, 0.18]}}, {"line": "O 1s", "atom": "O6", "which_is": "O bonded to C and Si", "atoms_like_it_with_itself": 3, "bond_lengths_ang": {"C": [1.42], "Si": [1.63]}, "binding_energy_eV": {"r²SCAN": 537.77, "HSE06": 537.74, "RPBE": 537.66, "PBEsol": 537.87}, "shifts": [{"from": "free H2O's O bonded to 2 H", "eV": {"r²SCAN": -2.13, "HSE06": -2.16, "RPBE": -2.24, "PBEsol": -2.03}, "initial-state_part_in_r²SCAN_eV": -0.41, "final-state_part_in_r²SCAN_eV": -1.72}], "in_r²SCAN": {"bader_charge_without_and_with_the_hole_e": [-1.39, -0.77], "range_of_the_like_atoms'_initial-state_shifts_from_this_one_eV": [-0.02, 0.07]}}], "agreement_of_the_functionals": {"shifts_whose_sign_they_agree_on": 5, "shifts_whose_sign_they_disagree_on": 0, "other_shifts_within_0.1_eV_of_zero_in_one_or_more": 1, "their_mean_span": "0.15 eV, or 17% of the shifts' mean size"}, "structure": {"about": "In Å. The atoms with lines are numbered.", "atoms": ["Si1 0.00 0.00 0.00", "C2 1.72 -1.55 3.53", "C3 1.61 -0.97 2.12", "C4 0.16 -0.64 1.73", "C5 2.19 1.43 -0.78", "O6 0.86 1.35 -0.29", "H 2.75 -1.77 3.80", "H 1.32 -0.85 4.27", "H 1.14 -2.47 3.61", "H 2.22 -0.06 2.06", "H 2.04 -1.67 1.40", "H -0.46 -1.54 1.83", "H -0.26 0.10 2.42", "C 0.05 -2.41 -1.16", "O 0.55 -1.09 -1.10", "H 0.37 -3.00 -0.29", "H 0.44 -2.89 -2.06", "H -1.05 -2.43 -1.21", "C -2.07 0.93 -1.42", "O -1.58 0.34 -0.22", "H -3.16 0.98 -1.34", "H -1.67 1.94 -1.54", "H -1.80 0.33 -2.29", "H 2.91 1.35 0.04", "H 2.39 0.63 -1.50", "H 2.32 2.39 -1.27"]}, "run_times": ["the ground state of a molecule in VASP, in PBEsol and then RPBE and then r²SCAN and then HSE06 (26 atoms): 480 s on 16 vCPUs (AMD EPYC).", "a core hole of a molecule in VASP, in PBEsol and then RPBE and then r²SCAN and then HSE06, 6 runs (26 atoms): 260 to 313 s each on 16 vCPUs (AMD EPYC, Intel Xeon)."]}